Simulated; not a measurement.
{"formula": "NaZr2(PO4)3", "space_group": "R-3c", "property": "lattice thermal conductivity", "of": {"temperature_K": 600}, "method": {"name": "the phonons' Boltzmann equation with three-phonon, four-phonon and isotope scattering, and wave-like tunnelling between branches, on forces from r²SCAN", "program": "The DFT code, phono3py 4.13 and FourPhonon 1.3, with our own scripts for the force constants", "known_error": "In our tests near 300 K, some in PBEsol, crystals that were too anharmonic for this method or had imaginary modes came out at 0.3 to 4 times the measured value."}, "notes": ["An element's sites are numbered in the order in which the structure lists them.", "Wavevectors q are in the reciprocal axes of the conventional cell.", "The remaining notes are on the crystal's structure and ground state.", "The gap in r²SCAN is typically 20 to 30% too narrow, by our tests."], "caution": "Some of these results are doubtful; see the notes after them.", "structure": {"cell": {"a": 8.857, "c": 22.667}, "sites": [["Na", "6b", 0, 0, 0], ["Zr", "12c", 0, 0, 0.1447], ["P", "18e", 0.2917, 0, 0.25], ["O", "36f", 0.0117, 0.1985, 0.1947], ["O", "36f", 0.0231, 0.1934, 0.9145]], "relaxed_in": "r²SCAN", "starting_structure": "a measured one from the Crystallography Open Database"}, "values": {"conductivity_W_per_m_K": null}, "ground_state": {"method": "r²SCAN", "program": "dft", "energy_above_hull_meV_per_atom": 0, "magnetic_order": "none"}, "notes_on_the_results": {"notes": ["The conductivity isn't settled, since the calculation gives its phonons a mean width of 11.7% of their frequencies, which is too wide for the method, whose limit is 8%. That width may be the method's error, since the crystal has stiff bonds, with phonons up to 1235 cm⁻¹, and where such bonds swing, as in a molecular ion, this method can overstate four-phonon scattering. Without four-phonon scattering, whose calculated rates are unsure once they are so high, the mean width would be 5.4%. The fitted force constants give no imaginary phonon.", "The solution itself came to 1.25 W/(m K), as a mean over directions. That and the figures below may be far off, and count as no values. In our tests, crystals that were too anharmonic mostly came out at 0.4 to 0.9 times their measured conductivities, but CuI at 4 times. The force constants were fitted to the forces in 40 randomly displaced supercells, with Born charges found by perturbation theory with r²SCAN.", "By direction, the solution came to 1.32 W/(m K) in the plane of a and b, and 1.11 along c.", "The heat capacity is 2.52 MJ/(m³ K). In displacements as large as classical thermal motion's, the cubic forces are 18% of the harmonic ones. The strongest bonds set that figure, which says little of a loosely held atom. Over all the modes, most of which carry little heat, the phonons' widths are on average 11.7% of their frequencies, and would be 5.4% without four-phonon scattering. Four-phonon collisions make 39% of the scattering of those that carry the heat.", "Half of the heat is carried by phonons below 63 cm⁻¹, and nine tenths below 332, in a spectrum that reaches 1235 and whose widest gap runs from 662 to 1006. Half is carried by free paths of over 2.2 nm, in modes that hold 0.65% of the heat capacity. Half is carried by phonons that are faster than 3.1 km/s, and half by those that live longer than 0.66 ps. These medians follow whichever modes still carry the heat, so more scattering can raise them.", "By frequency, in steps of 50 cm⁻¹ from zero, the shares of the heat are 44, 15, 17, 5, 5, 2, 3, 3 and 1%, with 4% above 450. By branch, counted from the lowest at each wavevector, the first 6 carry 20, 29, 4, 3, 1 and 1%, and the other 102 together 42%.", "These are the 8 modes with the largest shares of the heat on this mesh of 225 wavevectors, each with its number of equivalent wavevectors, its frequency, speed and lifetime, and their joint share: branch 2 at q = (1/5, 0, 0), ×6, 35 cm⁻¹, 4.0 km/s, 8.7 ps, 13.3%; branch 2 at q = (1/5, 0, 1/3), ×6, 42 cm⁻¹, 3.9 km/s, 6.3 ps, 7.5%; branch 1 at q = (0, 1/5, 1/3), ×6, 36 cm⁻¹, 3.3 km/s, 5.1 ps, 4.2%; branch 1 at q = (1/5, 0, 0), ×6, 34 cm⁻¹, 3.4 km/s, 3.2 ps, 3.6%; branch 1 at q = (1/5, 0, 1/3), ×6, 39 cm⁻¹, 3.6 km/s, 2.6 ps, 2.6%; branch 1 at q = (0, 0, 1/3), ×2, 20 cm⁻¹, 4.0 km/s, 9.5 ps, 2.4%; branch 2 at q = (0, 0, 1/3), ×2, 20 cm⁻¹, 4.0 km/s, 9.5 ps, 2.4%; branch 3 at q = (1/5, 0, 0), ×6, 63 cm⁻¹, 6.3 km/s, 0.50 ps, 1.9%. The modes nearest Γ also stand for the longer waves that the mesh misses, so their shares, and those of the lowest frequencies, depend on the mesh. The four-phonon rates are sampled at random, so the lifetime and share of a mode that is scattered mostly that way can be far off.", "It would be 36% higher without four-phonon scattering, the same with one isotope of each element, and the same by relaxation times. Tunnelling between modes gives 62% of it, or 0.77 W/(m K), which is left out of the shares of the heat above. Our own correction for the longest sound waves, which phono3py's mesh samples poorly, gives 6% of the conductivity. In grains of 100 nm, whose walls scatter every phonon, it is 1.20 W/(m K), or 96% as much. That includes 0.77 W/(m K) of tunnelling, which was calculated again with the walls' scattering added to the modes' widths. Of the heat in those grains, tunnelling aside, half is carried below 74 cm⁻¹ and nine tenths below 350, and the lowest three branches carry 48%. With tunnelling, the conductivity within such a grain is 1.27 W/(m K) along a, 1.27 along b and 1.07 along c. Tunnelling isn't calculated again for the mean values without four-phonon scattering and with one isotope of each element, but is held at 0.77 W/(m K).", "By the fitted force constants, the lowest optical mode at Γ is 73 cm⁻¹, with 81% of its kinetic energy on O (69% on O1 and 12% on O2) and 16% on Zr; and the lowest mode of the waves that double the cell, at q = (1/2, 0, 1/2), is 55 cm⁻¹, with 57% of its kinetic energy on O (30% on O1 and 27% on O2), 20% on Zr and 19% on P. A mode can be low because its atoms are heavy, so these shares needn't show which atom is held most loosely.", "At 600 K its phonons are strongly damped. Heat then also shifts their frequencies, which is left out, and can change the value by a third or more. The widths and the four-phonon share may be too high, and the conductivity too low, since the crystal has stiff bonds, with phonons up to 1235 cm⁻¹, and where such bonds swing, as in a molecular ion, this method can overstate four-phonon scattering.", "A separate calculation of its harmonic spectrum, by frozen waves, found no imaginary mode at its own wavevectors."]}, "run_times": {"this_property": ["Drawing of randomly displaced supercells: 3 s on 4 vCPUs (AMD EPYC).", "r²SCAN single point, 44 runs: from 8 s (108 atoms, 2 k-points) to 48 s (144 atoms, 2×2×2 k-mesh) on 16 vCPUs, summing to 15 min.", "r²SCAN DFPT permittivity and Born charges with their ground state (36 atoms, 25 k-points, further k-points of its own for the field's response): 22 s on 16 vCPUs (AMD EPYC).", "phono3py and FourPhonon, phonon Boltzmann transport with three-phonon scattering and randomly sampled four-phonon processes, after a fit of force constants to given forces (36 atoms, 225 three-phonon q-points): 10 min on 16 vCPUs (Intel Xeon).", "Together these used 6.9 vCPU-hours."]}}